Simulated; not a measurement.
{"formula": "Na3CeSn2S6", "space_group": "C2/m", "property": "relaxed structure and formation energy", "method": {"name": "r²SCAN", "program": "dft", "known_error": "On compounds other than oxides and halides in our tests, it missed measured formation enthalpies by 0.06 eV per atom and volumes by 1.6% on average. Its competing phases and elements may have used any of our builds. Put on one zero, their energies agreed within 0.13 meV per atom in nine of ten, but about one magnetic run in fifty ended in another state."}, "notes": ["A learned potential took the relaxation's first steps, and DFT finished it. No distortion of lower symmetry was looked for, except any that an order of spins or orbitals brings, so the crystal may be unstable against one.", "The values with spin–orbit coupling rest on a further run, with no atom moved and the spins started along c. All the others leave it out.", "The hull is built from a list of measured and predicted phases of these elements, in the same method. Most of those were relaxed by a learned potential and then loosely by DFT, which in a few left the potential's cell as it was.", "The states at the Fermi level are averaged over about 0.1 eV.", "A label such as Na1 counts that element's sites, in the structure's order.", "The formation energy is relative to bcc Na, fcc Ce, grey Sn and orthorhombic S₈.", "Our list of phases has no other structure of this formula, so none was compared.", "r²SCAN leaves the 4f electron of trivalent Ce at the Fermi level, which can make an insulator a metal. A partly filled 4f shell has several states in r²SCAN, and a calculation can end in one that is up to 0.1 eV per atom above the lowest.", "The moment on Ce is the spin alone, without the orbital moment, which opposes the spin and is usually larger."], "caution": "Some of these results are doubtful; see the notes after them.", "structure": {"cell": {"a": 6.986, "b": 12.094, "c": 6.982, "beta": 109.44}, "sites": [["Na", "2a", 0, 0, 0], ["Na", "4g", 0, 0.3292, 0], ["Ce", "2d", 0, 0.5, 0.5], ["Sn", "4h", 0, 0.166, 0.5], ["S", "4i", 0.2455, 0, 0.7295], ["S", "8j", 0.2416, 0.3345, 0.7291]], "relaxed_in": "r²SCAN", "before_relaxation": {"source": "a calculated one from the Alexandria database", "space_group": "C2/m", "cell": {"a": 7.044, "b": 12.195, "c": 7.027, "beta": 109.52}, "sites": [["Na", "2a", 0, 0, 0], ["Na", "4g", 0, 0.3283, 0], ["Ce", "2d", 0, 0.5, 0.5], ["Sn", "4h", 0, 0.1658, 0.5], ["S", "4i", 0.2504, 0, 0.7282], ["S", "8j", 0.2391, 0.3371, 0.7286]]}}, "values": {"formation_energy_eV_per_atom": -1.227, "energy_above_hull_meV_per_atom": 69, "cohesive_energy_eV_per_atom": 3.85, "band_gap_eV": 0.0, "states_at_fermi_level_per_eV_per_atom": 0.43, "unenhanced_sommerfeld_coefficient_mJ_per_K2_per_mol_of_atoms": 1.01, "density_g_per_cm3": 3.81, "volume_Å3_per_atom": 23.18, "magnetic_order": "ferromagnetic", "kind_of_order_is_decided_in_this_method": false, "net_moment_μB_per_formula_unit": 0.7, "formation_energy_with_spin_orbit_eV_per_atom": -1.224, "band_gap_with_spin_orbit_eV": 0.0, "states_at_fermi_level_with_spin_orbit_per_eV_per_atom": 0.45, "dimensions_of_bonding": 3, "is_polar": false, "nearest_neighbours_Å": {"Ce–S": 2.76, "Sn–S": 2.78, "Na–S": 2.91}, "neighbours": {"Na1": "6 S (4 at 2.93 and 2 at 2.94 Å) [NaS₆ octahedron, angles 86 to 94°]", "Na2": "6 S (2 at 2.91, 2 at 2.93 and 2 at 2.96 Å) [NaS₆ octahedron, angles 86 to 94°]", "Ce": "6 S at 2.76 Å [CeS₆ octahedron]", "Sn": "6 S (4 at 2.78 and 2 at 2.79 Å) [SnS₆ octahedron, angles 86 to 94°]", "S1": "1 Ce at 2.76 Å, 2 Sn at 2.78 Å and 3 Na (1 at 2.94 and 2 at 2.96 Å)", "S2": "1 Ce at 2.76 Å, 2 Sn at 2.78 and 2.79 Å and 3 Na (1 at 2.91 and 2 at 2.93 Å)"}, "shortest_distances_of_other_pairs_Å": {"Na–Na": 3.98}, "lowest_mixture_of_other_formulas": [{"formula": "Na2SnS3", "space_group": "C2/c", "share_of_atoms": 0.5, "formation_energy_eV_per_atom": -1.033, "structure_is_by_analogy": true}, {"formula": "NaCeS2", "space_group": "R-3m", "share_of_atoms": 0.333, "formation_energy_eV_per_atom": -2.094, "structure_is_from": "the Materials Project"}, {"formula": "SnS", "space_group": "Pnma", "share_of_atoms": 0.167, "formation_energy_eV_per_atom": -0.488, "structure_is_from": "the Materials Project"}], "energy_above_that_mixture_meV_per_atom": 69}, "notes_on_the_results": {"notes": ["Through its 6 S, each Na shares edges with 6 Na, 2 Ce and 4 Sn, and corners with 2 Ce and 4 Sn. Through its 6 S, Ce shares edges with 6 Na and 6 Sn, and corners with 6 Na. Through its 6 S, Sn shares edges with 6 Na, 3 Ce and 3 Sn, and corners with 6 Na.", "The magnetic order is undecided, since the lowest states are too close to rank with confidence. DFT often gives a metal weak moments that the real one lacks, so this one's may not be real."]}, "run_times": {"relaxation_and_ground_state": ["The learned potential PET-MAD, first guess at the structure, which DFT may not use (12 atoms): 9 s on 4 vCPUs (Intel Xeon).", "r²SCAN single point, 2 runs (12 atoms): 17 s (5×5×5 k-mesh, light settings) and 25 s (36 k-points, spin-polarised) on 4 vCPUs (Intel Xeon).", "r²SCAN single point, 16 runs: from 12 s (12 atoms, 5×5×5 k-mesh, spin-polarised, light settings) to 49 s (24 atoms, 144 k-points, spin-polarised) on 16 vCPUs (Intel Xeon), summing to 6.2 min.", "r²SCAN relaxation, 2 runs (12 atoms, 135 k-points): 14 s (5 steps) and 23 s (spin-polarised, 4 steps) on 16 vCPUs (Intel Xeon).", "r²SCAN single point with band energies, 3 runs (12 atoms, 288 k-points, spin-polarised): from 28 s (bands at 66 k-points) to 47 s (bands at 230 k-points) on 16 vCPUs (Intel Xeon), summing to 1.8 min.", "r²SCAN single point with density of states (12 atoms, 80 k-points, 640-point k-mesh for the density of states, spin-polarised): 16 s on 16 vCPUs (Intel Xeon).", "r²SCAN+SOC single point with density of states (12 atoms, 80 k-points, 640-point k-mesh for the density of states): 1.8 min on 16 vCPUs (Intel Xeon).", "Together these used 2.9 vCPU-hours."]}}